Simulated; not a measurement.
{"formula": "AcUHfS6", "space_group": "P-31c", "property": "Bader charges", "method": {"name": "r²SCAN+rVV10, with Bader's analysis of the density", "program": "our DFT code", "known_error": "In our tests on over 100 crystals, our DFT code's and VASP's mean charges of an element differed by 0.01 e in the median, and by about 0.3 e at most, in perchlorates, where our DFT code's match a calculation with all the electrons."}, "notes": ["A Bader charge is not an oxidation state: in a salt it's usually smaller, and in an alloy it also counts how the atoms share the space.", "Our own script averages the atoms' charges, and gives any maximum of the density on a bond between two like atoms of a non-metal or metalloid to those atoms.", "The values leave out spin–orbit coupling.", "The remaining notes are on the crystal's structure and ground state.", "A partly filled 5f shell has several states in r²SCAN, and a calculation can end in one that is up to 0.1 eV per atom above the lowest, with another gap and another ranking of the magnetic orders.", "The ground state's moments on uranium are the spins alone, without the orbital moments that spin–orbit coupling brings. The real moments on uranium, and their order, may be quite different, or they may vanish.", "r²SCAN puts the filled 5f levels of uranium too high and the empty ones too low, so the real gap may be much wider than r²SCAN's.", "With spin–orbit coupling a gap in r²SCAN+rVV10 is usually too narrow, so it needn't be nearer the real one than the gap without.", "r²SCAN+rVV10 can choose the wrong magnetic order, or give one to a crystal that really has none."], "caution": "The crystal's structure or ground state is in some doubt; see the notes after the results.", "values": {"mean_charges_e": {"Ac": 2.19, "U": 2.2, "Hf": 2.27, "S": -1.11}, "mean_basin_volumes_Å3": {"Ac": 25.7, "U": 18.2, "Hf": 12.3, "S": 31.0}}, "structure": {"cell": {"a": 6.664, "c": 12.59}, "sites": [["Ac", "2b", 0, 0, 0], ["U", "2c", "1/3", "2/3", 0.25], ["Hf", "2d", "2/3", "1/3", 0.25], ["S", "12i", 0.0084, 0.3765, 0.6325]], "relaxed_in": "r²SCAN+rVV10", "starting_structure": "a calculated one from the Alexandria database"}, "ground_state": {"method": "r²SCAN+rVV10", "program": "our DFT code", "energy_above_hull_meV_per_atom": 85, "magnetic_order": "antiferromagnetic"}, "notes_on_the_results": {"notes": ["The remaining notes are on the crystal's structure and ground state.", "The ground state's band edges weren't searched for again with spin–orbit coupling, so its gap with that may be too wide."]}, "run_times": {"this_property": ["Our DFT code, r²SCAN+rVV10 single point with Bader charges (36 atoms, 54 k-points, spin-polarised): 2.5 min on 16 vCPUs (Intel Xeon)."]}}